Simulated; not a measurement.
{"material": "amorphous SiO₂/largely crystalline HfO₂ with an oxide layer of 50% Ba and 50% In, at 3.6×10¹⁴ cations/cm²", "family": "thinner and thicker dipole layers between amorphous silica and largely crystalline hafnia", "design": {"dopant": "Ba", "codopant": "In", "share": 50, "cations": 4}, "added_cations_1e14_per_cm2": {"Ba": 1.81, "In": 1.81}, "method": "Learned potentials made this structure. NEP89 quenched the two films, and PET-MAD relaxed them, and then, with every mass set to 25 u, melted the middle of the stack at 5000 K, held it at 3200 K for 4.5 ps, cooled it to 1400 K in 9 ps and then to 100 K, and relaxed it. r²SCAN at 500 eV (PAW, Γ point, dipole correction) then relaxed it for up to 12 steps, towards 0.12 eV/Å. Atoms tagged 0 stayed where the potentials put them, and those tagged 2 moved as one body. The undoped stacks' and crystalline oxides' values were calculated beforehand in the DFT code, with the same PAW files. A threshold shift is the vacuum step of a blank, which is the same stack with a layer of HfO₂, less this stack's. The blank's layer has as many cations as this one. What HSE06 adds to the blank is taken from a blank with eight. No cell was tested for whether bonds still join the silica to the hafnia.", "check_against_measurements": "At this dose the method failed its check. With La, Al and Y, mean shifts from the blank were 0.165 V off, where predicting no shift gives 0.166, though the three came out in the measured order. From the stack with no layer, which wasn't the check's zero, they were 0.05 V off. The measured values were interpolated or scaled from other doses, and the other elements and quantities are unchecked at this one. No measured shift was compared for Ba. No measured shift was compared for In.", "limits": "There is no silicon channel, gate metal or fixed charge, and the layer was put at the interface by hand. The potentials have no explicit long-range electrostatics. PET-MAD's energies favour large dipoles more than r²SCAN's do, so it probably exaggerates differences between layers. The slab's free faces can set its gap. The melt's height is fixed by an assumed volume for each oxide, which the added thickness mostly repeats.", "note": "This is one small glass. Its step scatters from glass to glass by 0.6 to 1.2 V, depending on the layer, so only the mean of many is a prediction. A state's shares are as the DFT code divides it among the atoms, and another division would give other shares.", "zero_of_the_shifts": "The blank only adds HfO₂ to HfO₂, which should shift nothing, yet its vacuum step lies 0.21 ± 0.05 V from that of the stack with no layer, for an unknown cause. So the zero of these shifts is unsure by about that much, and those from the blank were mostly more negative than the measured ones.", "threshold_shift_of_all_cells_V": {"mean": -0.468, "standard_error": 0.082, "cells": 128, "mean_from_the_stack_with_no_layer": -0.255}, "r2SCAN": {"vacuum_step_hafnia_less_silica_eV": 1.282, "slab_gap_eV": 1.15, "highest_filled_state_shares": {"Si": 0.0, "O": 0.95, "Hf": 0.05, "Ba": 0.0, "In": 0.0}, "lowest_empty_state_shares": {"Si": 0.06, "O": 0.51, "Hf": 0.0, "Ba": 0.0, "In": 0.43}, "threshold_shift_V": -2.514, "largest_force_left_eV_per_angstrom": 0.104, "dopants": {"Ba": {"effective_coordination_number": 5.39, "oxygen_bond_angstrom": 2.764, "share_of_its_oxygens_on_Si": 0.42, "share_of_its_oxygens_on_Hf": 0.83}, "In": {"effective_coordination_number": 4.59, "oxygen_bond_angstrom": 2.128, "share_of_its_oxygens_on_Si": 0.5, "share_of_its_oxygens_on_Hf": 0.5}}, "Si_O_Si_bridges": 43, "oxygens_on_one_Si": 10, "O_O_bonds": 0}, "structure_from_the_learned_potentials": {"cell_angstrom": [10.5, 10.5, 28.0], "elements": "Si Si O O Si O Si O Si Si O O O O O O Si O O Si O O Si O O O O O Si O O O O Si O O Si Si O O Si O Si Si O O Si Si O O O O O O Si O O O O O O O Si O O Si O Si Si O O Si O O O Hf Hf O Hf Hf O Hf Hf O O O O O O Hf O O O O O O O O O Hf Hf O O O Hf Hf O O O Hf O O O O Hf O Hf O O Hf Hf O Hf Hf Hf Hf O O O O O Hf O Hf O O O O O Hf O O O Hf O Ba O O In O Ba In O", "tags": "101011110001111000100001101100000001100111100011101010011100011000010001112212221112122122111221222121121112122221211122121121211122221121211122111111111", "positions_angstrom": [[10.202, 5.189, 11.122], [3.743, 7.962, 6.258], [9.602, 5.017, 14.499], [6.683, 7.696, 8.153], [8.801, 4.092, 13.496], [1.336, 7.907, 9.555], [6.417, 9.853, 11.969], [2.667, 5.577, 9.246], [7.82, 4.75, 7.311], [2.595, 2.684, 7.588], [5.491, 1.182, 6.424], [1.514, 2.027, 13.598], [6.339, 3.367, 11.457], [5.337, 9.019, 12.776], [6.025, 9.799, 10.388], [7.615, 5.301, 8.83], [2.109, 6.927, 8.568], [10.08, 1.79, 8.424], [6.188, 6.212, 10.678], [6.416, 6.373, 9.038], [4.412, 10.348, 8.387], [3.906, 3.559, 7.907], [4.159, 0.345, 6.85], [7.908, 9.317, 12.257], [5.184, 5.206, 13.016], [9.396, 4.462, 7.148], [8.619, 0.846, 10.676], [4.537, 1.403, 10.787], [6.806, 7.455, 6.541], [1.114, 6.364, 7.436], [6.284, 1.548, 8.921], [2.072, 2.208, 9.024], [2.573, 7.153, 5.406], [4.028, 4.717, 9.028], [5.128, 5.672, 8.375], [10.217, 3.747, 10.102], [10.214, 7.91, 9.619], [6.64, 1.864, 7.356], [7.368, 5.939, 6.286], [4.352, 4.33, 10.552], [0.36, 1.636, 12.626], [9.588, 2.689, 12.918], [9.161, 10.127, 11.598], [9.496, 8.738, 6.613], [3.752, 9.564, 5.958], [1.523, 3.654, 6.914], [4.385, 9.158, 14.101], [0.56, 2.344, 9.612], [6.471, 0.933, 12.433], [0.493, 5.216, 5.218], [8.715, 4.757, 11.921], [6.892, 3.44, 7.078], [0.869, 5.336, 12.132], [9.544, 8.254, 8.174], [1.056, 6.641, 5.844], [9.775, 6.438, 10.165], [9.919, 9.071, 10.677], [0.715, 1.613, 11.039], [3.296, 7.754, 7.823], [2.926, 1.389, 6.697], [8.011, 1.134, 6.958], [10.092, 0.192, 12.834], [5.359, 2.06, 12.047], [10.473, 7.84, 5.661], [5.292, 7.533, 5.926], [9.605, 1.288, 6.93], [10.063, 10.273, 6.548], [5.253, 0.491, 9.615], [0.107, 3.94, 6.21], [7.954, 8.522, 6.071], [10.096, 2.412, 5.822], [5.526, 4.939, 11.503], [4.47, 5.744, 16.203], [1.025, 9.272, 19.066], [1.848, 3.986, 20.965], [8.568, 0.485, 22.347], [8.39, 0.191, 18.869], [4.567, 7.491, 20.771], [3.321, 0.487, 22.356], [5.982, 2.237, 21.246], [8.262, 5.744, 18.328], [0.341, 7.457, 18.365], [3.086, 1.612, 14.851], [9.819, 3.99, 20.76], [1.864, 1.265, 16.372], [9.818, 0.488, 20.764], [4.617, 2.241, 22.723], [6.372, 9.402, 19.143], [4.567, 0.491, 20.768], [0.735, 5.737, 21.246], [2.274, 7.135, 17.76], [5.872, 5.75, 19.056], [0.979, 2.28, 19.109], [9.816, 7.489, 20.761], [1.848, 7.489, 20.966], [3.652, 0.616, 18.241], [9.866, 2.24, 22.72], [7.426, 9.238, 22.77], [7.425, 5.733, 22.775], [7.13, 7.532, 18.585], [5.982, 9.237, 21.248], [4.624, 2.552, 13.359], [3.91, 7.651, 14.422], [2.175, 2.238, 22.782], [8.649, 5.817, 16.238], [1.461, 0.585, 18.215], [3.311, 4.235, 18.161], [2.176, 9.238, 22.781], [10.304, 6.876, 16.499], [3.32, 7.488, 22.358], [7.097, 0.487, 20.955], [4.567, 3.995, 20.771], [1.847, 0.488, 20.968], [4.733, 1.212, 16.093], [0.734, 2.237, 21.25], [5.462, 9.348, 15.364], [5.502, 4.113, 14.829], [5.708, 2.5, 19.045], [9.866, 9.234, 22.721], [8.571, 7.484, 22.347], [4.29, 2.609, 17.616], [7.424, 2.235, 22.769], [5.637, 7.25, 15.663], [3.886, 6.098, 18.13], [0.734, 9.237, 21.249], [7.144, 3.854, 18.473], [7.098, 3.988, 20.956], [5.13, 7.925, 17.551], [7.429, 3.424, 14.02], [8.376, 2.373, 19.009], [7.094, 7.485, 20.963], [3.32, 3.987, 22.357], [9.866, 5.735, 22.718], [8.57, 3.985, 22.345], [3.646, 3.476, 15.491], [0.519, 5.63, 19.13], [4.617, 5.738, 22.732], [6.849, 5.714, 15.074], [2.174, 5.738, 22.777], [5.281, 10.128, 17.378], [7.475, 7.54, 16.592], [6.085, 3.551, 16.756], [4.619, 9.24, 22.727], [5.98, 5.735, 21.254], [8.907, 3.853, 16.916], [1.864, 5.9, 14.674], [7.127, 0.405, 17.29], [3.314, 10.303, 13.959], [10.152, 3.785, 18.637], [9.943, 0.499, 17.661], [8.698, 1.431, 15.633], [8.291, 2.779, 11.002], [8.852, 8.647, 18.655]]}, "structure_after_r2SCAN": {"cell_angstrom": [10.5, 10.5, 28.0], "elements": "Si Si O O Si O Si O Si Si O O O O O O Si O O Si O O Si O O O O O Si O O O O Si O O Si Si O O Si O Si Si O O Si Si O O O O O O Si O O O O O O O Si O O Si O Si Si O O Si O O O Hf Hf O Hf Hf O Hf Hf O O O O O O Hf O O O O O O O O O Hf Hf O O O Hf Hf O O O Hf O O O O Hf O Hf O O Hf Hf O Hf Hf Hf Hf O O O O O Hf O Hf O O O O O Hf O O O Hf O Ba O O In O Ba In O", "tags": "101011110001111000100001101100000001100111100011101010011100011000010001112212221112122122111221222121121112122221211122121121211122221121211122111111111", "positions_angstrom": [[10.198, 5.154, 11.084], [3.743, 7.962, 6.258], [9.624, 4.95, 14.407], [6.683, 7.696, 8.153], [8.791, 4.042, 13.431], [1.337, 7.913, 9.54], [6.423, 9.799, 11.927], [2.666, 5.575, 9.224], [7.82, 4.75, 7.311], [2.595, 2.684, 7.588], [5.491, 1.182, 6.424], [1.532, 2.013, 13.554], [6.316, 3.326, 11.39], [5.348, 8.907, 12.664], [6.062, 9.772, 10.333], [7.615, 5.301, 8.83], [2.109, 6.927, 8.568], [10.08, 1.79, 8.424], [6.183, 6.201, 10.666], [6.416, 6.373, 9.038], [4.412, 10.348, 8.387], [3.906, 3.559, 7.907], [4.159, 0.345, 6.85], [7.918, 9.291, 12.241], [5.176, 5.174, 12.991], [9.396, 4.462, 7.148], [8.616, 0.801, 10.644], [4.519, 1.36, 10.76], [6.806, 7.455, 6.541], [1.114, 6.364, 7.436], [6.284, 1.548, 8.921], [2.072, 2.208, 9.024], [2.573, 7.153, 5.406], [4.028, 4.717, 9.028], [5.128, 5.672, 8.375], [10.22, 3.727, 10.057], [10.215, 7.887, 9.619], [6.64, 1.864, 7.356], [7.368, 5.939, 6.286], [4.337, 4.325, 10.542], [0.378, 1.607, 12.599], [9.601, 2.653, 12.84], [9.166, 10.103, 11.585], [9.496, 8.738, 6.613], [3.752, 9.564, 5.958], [1.523, 3.654, 6.914], [4.405, 9.079, 14.0], [0.562, 2.34, 9.615], [6.446, 0.881, 12.391], [0.493, 5.216, 5.218], [8.708, 4.714, 11.855], [6.892, 3.44, 7.078], [0.876, 5.301, 12.066], [9.544, 8.254, 8.174], [1.056, 6.641, 5.844], [9.779, 6.406, 10.113], [9.919, 9.034, 10.676], [0.724, 1.574, 11.01], [3.296, 7.754, 7.823], [2.926, 1.389, 6.697], [8.011, 1.134, 6.958], [10.113, 0.161, 12.804], [5.352, 2.026, 12.012], [10.473, 7.84, 5.661], [5.292, 7.533, 5.926], [9.605, 1.288, 6.93], [10.063, 10.273, 6.548], [5.267, 0.47, 9.611], [0.107, 3.94, 6.21], [7.954, 8.522, 6.071], [10.096, 2.412, 5.822], [5.524, 4.916, 11.491], [4.521, 5.633, 16.07], [1.104, 9.086, 18.926], [1.911, 3.812, 20.82], [8.63, 0.311, 22.201], [8.448, 0.023, 18.756], [4.629, 7.317, 20.626], [3.384, 0.313, 22.211], [6.045, 2.062, 21.101], [8.318, 5.622, 18.207], [0.355, 7.304, 18.264], [3.115, 1.519, 14.791], [9.881, 3.815, 20.615], [1.877, 1.066, 16.241], [9.88, 0.314, 20.619], [4.68, 2.066, 22.577], [6.42, 9.256, 19.002], [4.63, 0.317, 20.623], [0.797, 5.563, 21.101], [2.291, 6.958, 17.551], [5.93, 5.6, 18.908], [1.066, 2.118, 18.957], [9.879, 7.314, 20.616], [1.91, 7.315, 20.821], [3.692, 0.497, 18.124], [9.928, 2.066, 22.575], [7.488, 9.064, 22.625], [7.487, 5.559, 22.63], [7.161, 7.388, 18.473], [6.045, 9.063, 21.103], [4.61, 2.531, 13.301], [3.896, 7.595, 14.347], [2.237, 2.063, 22.636], [8.67, 5.724, 16.138], [1.515, 0.405, 18.103], [3.383, 4.151, 18.074], [2.238, 9.064, 22.636], [10.312, 6.786, 16.385], [3.382, 7.313, 22.213], [7.159, 0.313, 20.81], [4.63, 3.82, 20.626], [1.91, 0.313, 20.823], [4.771, 1.119, 15.999], [0.797, 2.063, 21.105], [5.506, 9.264, 15.237], [5.496, 4.04, 14.802], [5.79, 2.324, 18.903], [9.929, 9.059, 22.576], [8.634, 7.31, 22.202], [4.328, 2.501, 17.552], [7.486, 2.061, 22.624], [5.67, 7.16, 15.539], [3.93, 6.008, 18.026], [0.796, 9.062, 21.104], [7.215, 3.71, 18.367], [7.16, 3.813, 20.811], [5.143, 7.808, 17.422], [7.426, 3.342, 13.9], [8.462, 2.222, 18.84], [7.156, 7.311, 20.817], [3.382, 3.813, 22.212], [9.928, 5.56, 22.572], [8.633, 3.81, 22.2], [3.64, 3.365, 15.474], [0.582, 5.462, 18.975], [4.679, 5.564, 22.587], [6.886, 5.626, 14.963], [2.236, 5.564, 22.632], [5.337, 10.02, 17.271], [7.5, 7.449, 16.485], [6.132, 3.442, 16.657], [4.681, 9.066, 22.582], [6.042, 5.561, 21.108], [8.974, 3.745, 16.779], [1.906, 5.82, 14.786], [7.186, 0.273, 17.17], [3.384, 10.264, 13.798], [10.227, 3.617, 18.498], [10.002, 0.318, 17.55], [8.766, 1.343, 15.576], [8.274, 2.722, 11.005], [8.9, 8.486, 18.548]]}, "run_times": ["melt and quench of 2 cells with the learned potential PET-MAD, 64 runs (153 atoms): 2,117 to 4,718 s each on 4 vCPUs (AMD EPYC, Intel Xeon).", "r²SCAN relaxation, 128 runs (153 atoms): 93 to 873 s each on 16 vCPUs (AMD EPYC, Intel Xeon).", "HSE06 single point, 4 runs (153 atoms): 339 to 853 s each on 16 vCPUs (AMD EPYC, Intel Xeon)."]}